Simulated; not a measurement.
{"formula": "TaVPdAu", "space_group": "P4mm", "property": "plasma frequency and Fermi velocity", "method": {"name": "r²SCAN", "program": "The DFT code and BoltzTraP2 26.3.1", "known_error": "In our tests on 28 metals, its plasma frequencies missed the measured ones by 13% in the median and were mostly too high, most of all in the magnets Fe and FeSn, at 1.7 and 2.6 times the measured."}, "notes": ["BoltzTraP2 interpolated the bands from 972 irreducible k-points. The sums over the Fermi surface are at 300 K, without spin–orbit coupling, averaged over magnetic domains. The plasma frequency is Drude's, unscreened. All electrons are taken to have one mean free path λ, which isn't calculated. Correlations that make electrons heavier are left out.", "These are the figures of the magnetic order that is given, and can change much with that order.", "The remaining notes are on the crystal's structure and ground state.", "r²SCAN can give a metal moments that are too large, or that the real one lacks, and can choose the wrong order."], "caution": "The crystal's structure or ground state is in some doubt; see the notes after the results.", "values": {"plasma_frequency_eV": 1.92, "rms_fermi_velocity_1e5_m_per_s": 2.45, "resistivity_times_mean_free_path_1e-16_ohm_m2": 36.9, "lowest_plasma_frequency_eV": 1.5, "highest_plasma_frequency_eV": 2.1, "resistivity_times_mean_free_path_along_best_axis_1e-16_ohm_m2": 31.3, "resistivity_times_mean_free_path_along_worst_axis_1e-16_ohm_m2": 57.4}, "structure": {"cell": {"a": 3.277, "c": 5.987}, "sites": [["Ta", "1a", 0, 0, 0], ["V", "1b", 0.5, 0.5, 0.2587], ["Pd", "1b", 0.5, 0.5, 0.7642], ["Au", "1a", 0, 0, 0.4959]], "relaxed_in": "r²SCAN", "starting_structure": "a calculated one from the Alexandria database"}, "ground_state": {"method": "r²SCAN", "program": "dft", "energy_above_hull_meV_per_atom": 28, "magnetic_order": "antiferromagnetic"}, "notes_on_the_results": {"notes": ["The plasma frequency is 2.10 eV in the ab plane and 1.50 along c, with a root mean square of 1.92. On their own k-mesh, these sums have 0.38 states per eV and atom at the Fermi level.", "The resistivity times λ is 31.3 × 10⁻¹⁶ Ω m² in the ab plane and 57.4 along c, with a harmonic mean of 36.9.", "The remaining notes are on the crystal's structure and ground state.", "A non-collinear magnetic order, of which none was calculated, is likely to be lower.", "In its magnetic order, a distortion strains the crystal by up to 1.1% and shifts atoms by up to 0.02 Å, which is averaged out in the structure that is given."]}, "run_times": {"this_property": ["r²SCAN single point with band energies, 9 runs (16 atoms, 864 k-points, spin-polarised): from 98 s (bands at 60 k-points) to 3.4 min (bands at 324 k-points) on 16 vCPUs (AMD EPYC), summing to 26 min.", "BoltzTraP2, band interpolation and Boltzmann transport, 4 runs (16 atoms, 18 bands): from 5 s (60 irreducible k-points) to 13 s (972 irreducible k-points) on 4 vCPUs (AMD EPYC), summing to 29 s.", "Together these used 7.0 vCPU-hours."]}}